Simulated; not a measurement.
{"formula": "KLiPO3F·H2O", "space_group": "P2_1/c", "property": "orbital make-up of the electronic states", "method": {"name": "r²SCAN, with Löwdin's projections of the states", "program": "our DFT code", "known_error": "In our tests on 61 crystals, our DFT code and VASP agreed within 0.05 eV on a centre and 1 point on a share nine times in ten, but another choice of orbitals often changes a share by 10 to 60% of itself, and typically moves a centre by 0.1 eV, or by 0.3 for an early metal's d and 0.7 for a metal's p."}, "notes": ["Our DFT code projects the states on free atoms' orbitals, made orthogonal by Löwdin's method, and our own script averages over energy, so counts and shares are approximate.", "A shell's centre is the mean energy of the middle 80% of its filled states, over all its element's atoms, and its marks are the means around their 10% and 90% points. Its count includes its share of the bonds, so a formally empty shell has one too.", "What a shell has below the lowest energy that is counted, as in the 2s bands of N, O and F, is left out, so its count can be short.", "Energies are from the valence-band top, and states are counted down to −12 eV, or −17 for K 3p. A shell may have gaps between its marks, so its centre is a mean and needn't be a level. Weight in a distant band can pull a mark far out, and the centre too.", "The shares of the highest filled and the lowest empty state are means over any states that are degenerate with them. Those within 0.3 eV can differ, since a flatter band nearby can outweigh that state.", "The remaining notes are on the crystal's structure and ground state.", "The gap in r²SCAN is typically 20 to 30% too narrow, by our tests."], "caution": "Some of these results are doubtful; see the notes after them.", "structure": {"cell": {"a": 5.392, "b": 7.406, "c": 12.427, "beta": 108.9}, "sites": [["K", "4e", 0.1637, 0.2232, 0.3436], ["Li", "4e", 0.3193, 0.0406, 0.6371], ["H", "4e", 0.3607, 0.5945, 0.6586], ["H", "4e", 0.456, 0.1038, 0.1581], ["P", "4e", 0.2418, 0.727, 0.9492], ["O", "4e", 0.019, 0.6245, 0.8671], ["O", "4e", 0.2694, 0.704, 0.0739], ["O", "4e", 0.4452, 0.005, 0.209], ["O", "4e", 0.5008, 0.7118, 0.9265], ["F", "4e", 0.1633, 0.5647, 0.4241]], "relaxed_in": "r²SCAN", "starting_structure": "a calculated one from the Materials Project"}, "values": {"filled_shells": {"K 3p": {"electrons_per_atom": 6.0, "centre_eV": -11.03, "lower_mark_eV": -11.1, "upper_mark_eV": -11.0}, "H 1s": {"electrons_per_atom": 0.4, "centre_eV": -6.56, "lower_mark_eV": -7.2, "upper_mark_eV": -4.0}, "P 3p": {"electrons_per_atom": 1.1, "centre_eV": -4.5, "lower_mark_eV": -6.9, "upper_mark_eV": -2.1}, "O 2p": {"electrons_per_atom": 5.1, "centre_eV": -2.41, "lower_mark_eV": -6.0, "upper_mark_eV": -0.5}, "F 2p": {"electrons_per_atom": 5.6, "centre_eV": -5.0, "lower_mark_eV": -8.0, "upper_mark_eV": -2.7}}, "shares_within_0.3_eV_of_the_valence_band_top_percent": {"O 2p": 98, "the rest": 1}, "shares_within_0.3_eV_of_the_conduction_band_bottom_percent": {"H 1s": 6, "O 2p": 2, "the rest": 91}, "shares_of_the_highest_filled_state_percent": {"O 2p": 99, "the rest": 1}, "shares_of_the_lowest_empty_state_percent": {"H 1s": 5, "O 2p": 1, "the rest": 93}}, "ground_state": {"method": "r²SCAN", "program": "our DFT code", "energy_above_hull_meV_per_atom": 36, "magnetic_order": "none"}, "notes_on_the_results": {"notes": ["The highest energy at which K 3p holds most of the states is −10.96 eV, and the next band begins 2.80 eV above that.", "The rest of the states lies in shells that aren't named, such as most elements' outer s, or in no orbital, as between the atoms. At the conduction-band bottom it is so large that the named shells are a poor description. Most metals' empty p shells aren't projected on, so their neighbours' counts and shares take in part of that weight."]}, "run_times": {"this_property": ["Our DFT code, r²SCAN single point with density of states (40 atoms, 60 k-points, 440-point k-mesh for the density of states): 96 s on 16 vCPUs (AMD EPYC)."]}}